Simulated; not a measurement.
{"formula": "K2NaIrO4", "space_group": "I-4", "property": "relaxed structure and formation energy", "method": {"name": "r²SCAN", "program": "The DFT code, and the DFT code for spin–orbit coupling, in r²SCAN's locally collinear form", "known_error": "On oxides and halides in our tests, it missed measured formation enthalpies by 0.07 eV per atom and volumes by 1% on average. Its competing phases and elements may have used any of our builds. Put on one zero, their energies agreed within 0.13 meV per atom in nine of ten, but about one magnetic run in fifty ended in another state."}, "notes": ["The values with spin–orbit coupling rest on a further run, with no atom moved and the spins started along c. All the others leave it out.", "The hull is built from a list of measured and predicted phases of these elements, in the same method. Most of those were relaxed by a learned potential and then loosely by DFT, which in a few left the potential's cell as it was.", "In our tests the cohesive energies of 22 transition metals missed by 0.4 eV per atom on average, and a compound carries its elements' errors in proportion.", "A label such as K1 counts that element's sites, in the structure's order.", "The formation energy is relative to bcc K, bcc Na, fcc Ir and O₂ molecules.", "Our list of phases has no other structure of this formula, so none was compared.", "The magnetic orders were compared without spin–orbit coupling, which is strong on Ir, and can change which is lowest.", "r²SCAN can choose the wrong magnetic order, or give one to a crystal that really has none."], "caution": "Some of these results are doubtful; see the notes after them.", "structure": {"cell": {"a": 6.186, "c": 6.977}, "sites": [["K", "2a", 0, 0, 0], ["K", "2c", 0, 0.5, 0.25], ["Na", "2b", 0, 0, 0.5], ["Ir", "2d", 0, 0.5, 0.75], ["O", "8g", 0.1638, 0.252, 0.7213]], "relaxed_in": "r²SCAN", "before_relaxation": {"source": "a calculated one from the Alexandria database", "space_group": "I-4", "cell": {"a": 6.274, "c": 7.167}, "sites": [["K", "2a", 0, 0, 0], ["K", "2c", 0, 0.5, 0.25], ["Na", "2b", 0, 0, 0.5], ["Ir", "2d", 0, 0.5, 0.75], ["O", "8g", 0.1597, 0.2495, 0.7214]]}}, "values": {"formation_energy_eV_per_atom": -1.329, "energy_above_hull_meV_per_atom": 85, "cohesive_energy_eV_per_atom": 3.99, "band_gap_eV": 0.2, "gap_is_direct": true, "least_direct_gap_eV": 0.2, "density_g_per_cm3": 4.44, "volume_Å3_per_atom": 16.69, "magnetic_order": "ferromagnetic", "kind_of_order_is_decided_in_this_method": true, "net_moment_μB_per_formula_unit": 2.0, "formation_energy_with_spin_orbit_eV_per_atom": -1.336, "band_gap_with_spin_orbit_eV": 0.22, "dimensions_of_bonding": 3, "is_polar": false, "nearest_neighbours_Å": {"Ir–O": 1.85, "Na–O": 2.42, "K–O": 2.61}, "neighbours": {"K1": "8 O (4 at 2.69 and 4 at 3.01 Å)", "K2": "4 O at 2.61 Å [KO₄ square]", "Na": "4 O at 2.42 Å [NaO₄ tetrahedron, angles 101 to 114°]", "Ir": "4 O at 1.85 Å [IrO₄ square]", "O": "1 Ir at 1.85 Å, 1 Na at 2.42 Å and 3 K (1 at 2.61, 1 at 2.69 and 1 at 3.01 Å)"}, "shortest_distances_of_other_pairs_Å": {"K–Na": 3.49, "K–Ir": 3.49, "K–K": 3.55, "Na–Ir": 3.55}, "lowest_mixture_of_other_formulas": [{"formula": "K3IrO4", "space_group": "I4/mmm", "share_of_atoms": 0.667, "formation_energy_eV_per_atom": -1.39, "structure_is_from": "Alexandria"}, {"formula": "Na3IrO4", "space_group": "C2/m", "share_of_atoms": 0.333, "formation_energy_eV_per_atom": -1.464, "structure_is_from": "our own calculations"}], "energy_above_that_mixture_meV_per_atom": 85}, "notes_on_the_results": {"notes": ["DFT reaches this structure both by itself and after a learned potential has taken the relaxation's first steps. No distortion of lower symmetry was looked for, except any that an order of spins or orbitals brings, so the crystal may be unstable against one.", "Through its 4 O, Na shares corners with 4 Ir. Through its 4 O, Ir shares corners with 4 Na. That count leaves out K.", "The band gap is direct, at the zone-boundary point k = (0, 0, 1). Both edges of the gap belong to the majority spin. Here k is in the reciprocal axes of the conventional cell.", "Spin–orbit coupling changes the gap by at most a third, and on average narrows the direct gaps by under a third of the least one, so the bands are taken not to be inverted by it.", "Without a U, the gap in r²SCAN of a compound with moments on an open d shell can be several times too narrow.", "The two runs' gaps are 0.22 eV with the coupling and 0.23 eV without it. The gap with the coupling is given as it stands, so its difference from the ground state's own gap includes the change of PAW data.", "With spin–orbit coupling, Ir's spin density can point many ways within each atom, and r²SCAN has no unique form for that. The run with it takes the locally collinear form, which follows the spin's direction at each point. The gap and Ir's spin can depend strongly on that choice, and on the code. The projected form, which is the DFT code's default and takes only the spin along one axis, tends to give narrower gaps, and the multicollinear form wider ones. None is known to be the most accurate. We haven't tested this form's energies or densities of states against another code."]}, "run_times": {"relaxation_and_ground_state": ["The learned potential PET-MAD, first guess at the structure, which DFT may not use (8 atoms): 16 s on 4 vCPUs (AMD EPYC).", "r²SCAN single point, 12 runs: from 9 s (8 atoms, 96 k-points, light settings) to 41 s (8 atoms, 432 k-points, spin-polarised) on 4 vCPUs (Intel Xeon), summing to 4.4 min.", "r²SCAN single point, 5 runs (spin-polarised): from 11 s (16 atoms, 64 k-points, light settings) to 48 s (16 atoms, 216 k-points) on 16 vCPUs (Intel Xeon), summing to 2.1 min.", "r²SCAN relaxation (8 atoms, 288 k-points, spin-polarised, 7 steps): 25 s on 16 vCPUs (Intel Xeon).", "r²SCAN relaxation (8 atoms, 4×4×4 k-mesh, spin-polarised, 5 steps): 17 s on 4 vCPUs (Intel Xeon).", "r²SCAN single point with band energies (8 atoms, 432 k-points, bands at 125 k-points, spin-polarised): 20 s on 16 vCPUs (Intel Xeon).", "r²SCAN single point with band energies (8 atoms, 432 k-points, bands at 13 k-points, spin-polarised): 45 s on 4 vCPUs (Intel Xeon).", "r²SCAN single point with band energies (8 atoms, 96 k-points, bands at 11 k-points, spin-polarised): 25 s on 4 vCPUs (Intel Xeon).", "r²SCAN+SOC single point with band energies (8 atoms, 96 k-points, bands at 11 k-points, with a search for the band edges over many further k-points): 35 s on 4 vCPUs (AMD EPYC).", "Together these used 72 vCPU-minutes."]}}